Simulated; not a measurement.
{"formula": "YB2C", "space_group": "Pbam", "property": "electric field gradients and quadrupole couplings", "method": {"name": "r²SCAN", "program": "dft", "known_error": "In our tests on 74 crystals, 83 quadrupole couplings of various elements lay typically 10% from the measured ones, and within 25% four times in five, though small ones can be far off."}, "notes": ["The gradients are for atoms at rest. Vzz is the tensor's principal value of largest size. A coupling is the size of eQVzz/h, for the isotope's tabulated quadrupole moment Q (Stone, IAEA, INDC(NDS)-0833, 2021). A site's number counts its element's sites in the structure's order."], "caution": "Some of these results are doubtful; see the notes after them.", "structure": {"cell": {"a": 6.732, "b": 6.838, "c": 3.74}, "sites": [["Y", "4g", 0.1881, 0.1931, 0], ["B", "4h", 0.097, 0.9054, 0.5], ["B", "4h", 0.1521, 0.4671, 0.5], ["C", "4h", 0.0417, 0.6773, 0.5]], "relaxed_in": "r²SCAN", "starting_structure": "a calculated one from the Materials Cloud three-dimensional crystals database, as copied in the data set Massive Atomic Diversity"}, "values": {"sites": {"Y": {"Vzz_1e21_V_per_m2": 2.93, "asymmetry": 0.76}, "B1": {"Vzz_1e21_V_per_m2": 1.06, "asymmetry": 0.21, "Vzz_axis": "along c", "isotope": "11B", "quadrupole_coupling_size_MHz": 1.04, "highest_NQR_line_MHz": 0.525}, "B2": {"Vzz_1e21_V_per_m2": 1.07, "asymmetry": 0.32, "Vzz_axis": "along c", "isotope": "11B", "quadrupole_coupling_size_MHz": 1.05, "highest_NQR_line_MHz": 0.533}, "C": {"Vzz_1e21_V_per_m2": 0.94, "asymmetry": 0.4}}}, "ground_state": {"method": "r²SCAN", "program": "dft", "energy_above_hull_meV_per_atom": 0, "magnetic_order": "none"}, "notes_on_the_results": {"notes": ["By Löwdin's projections, B1's p orbital along the axis of Vzz holds 0.84 electrons, and the two across it 0.87 each on average; B2's p orbital along the axis of Vzz holds 0.79 electrons, and the two across it 0.80 each on average. These counts move charge from anions to cations, so they compare only between sites with like neighbours, and to about 0.03 electron. So small an imbalance says little about the gradient.", "At Y and C, a coarser mesh of k-points may change the gradient by up to a quarter, or by 0.04 × 10²¹ V/m² where it is small."]}, "run_times": {"this_property": ["r²SCAN single point with electric field gradients, 2 runs (16 atoms): 3 s (504 k-points) and 5 s (1,078 k-points) on 16 vCPUs (AMD EPYC).", "r²SCAN single point (16 atoms, 504 k-points): 5 s on 16 vCPUs (AMD EPYC).", "Together these used 3.5 vCPU-minutes."]}}